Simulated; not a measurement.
{"formula": "C21H15ClO2S", "space_group": "P-1", "property": "relaxed structure and formation energy", "method": {"name": "r²SCAN+rVV10", "program": "dft", "known_error": "On molecular and organic crystals with hydrogen in our tests, none with a Hubbard U, it put 14 formation energies 0.1 eV per atom below their measured enthalpies, and made volumes 5% too small, on average. Its competing phases and elements may have used any of our builds. Put on one zero, their energies agreed within 0.13 meV per atom in nine of ten, but about one magnetic run in fifty ended in another state."}, "notes": ["The hull is built from a list of measured and predicted phases of these elements, in the same method. Most of those were relaxed by a learned potential and then loosely by DFT, which in a few left the potential's cell as it was.", "The formation energy leaves out zero-point energy, which matters with so much hydrogen.", "The cohesive energy is relative to free atoms, and not to free molecules.", "An organic compound can lie far above the hull and still keep, since its bonds change only over high barriers.", "The groups are judged by their atoms' distances, and leave out bonds to metals.", "A label such as C1 counts that element's sites, in the structure's order.", "The formation energy is relative to graphite, H₂ molecules, O₂ molecules, orthorhombic S₈ and Cl₂ molecules.", "Our list of phases has no other structure of this formula, so none was compared.", "In a crystal of molecules, the gap in r²SCAN+rVV10 was typically 35 to 45% narrower than by G₀W₀ in our tests."], "values": {"formation_energy_eV_per_atom": -0.057, "energy_above_hull_meV_per_atom": 226, "cohesive_energy_eV_per_atom": 5.23, "band_gap_eV": 2.58, "gap_is_direct": true, "least_direct_gap_eV": 2.58, "density_g_per_cm3": 1.52, "volume_Å3_per_atom": 10.02, "magnetic_order": "none", "covalent_groups_of_non_metals_per_formula_unit": {"C21H15ClO2S": 1}, "dimensions_of_bonding": 0, "is_polar": false, "nearest_neighbours_Å": {"C–H": 1.08, "C–O": 1.36, "C–C": 1.38, "O–S": 1.49, "C–Cl": 1.74}, "neighbours": {"C1, C2, C3, C4, C5, C7, C8, C9, C10, C12, C19 and C20": "1 H at 1.08 to 1.09 Å and 2 C at 1.38 to 1.40 Å (C–C–C 116 to 121°)", "C6 and C15": "2 C at 1.38 to 1.44 Å (107 to 122° apart) and 1 S at 1.77 to 1.80 Å", "C11, C17 and C18": "3 C at 1.39 to 1.49 Å", "C13 and C16": "1 O at 1.36 to 1.37 Å and 2 C at 1.38 to 1.45 Å", "C14": "3 H (2 at 1.09 and 1 at 1.10 Å) and 1 C at 1.49 Å", "C21": "2 C at 1.39 and 1.40 Å (124° apart) and 1 Cl at 1.74 Å", "H1, H2, H3, H4, H5, H6, H7, H8, H9, H10, H11, H12, H13, H14 and H15": "1 C at 1.08 to 1.10 Å", "O1": "2 C at 1.36 and 1.37 Å (108° apart)", "O2": "1 S at 1.49 Å", "S": "1 O at 1.49 Å and 2 C at 1.77 and 1.80 Å", "Cl": "1 C at 1.74 Å"}, "lowest_mixture_of_other_formulas": [{"formula": "C", "share_of_atoms": 0.463}, {"formula": "CH4", "space_group": "I-43m", "share_of_atoms": 0.312, "formation_energy_eV_per_atom": -0.258, "structure_is_from": "the Materials Project"}, {"formula": "(H3O)Cl·2H2O", "space_group": "Cc", "share_of_atoms": 0.138, "formation_energy_eV_per_atom": -1.036, "structure_is_from": "the Materials Project"}, {"formula": "(H3O)Cl", "space_group": "R3m", "share_of_atoms": 0.062, "formation_energy_eV_per_atom": -0.969, "structure_is_from": "the Materials Project"}, {"formula": "S", "share_of_atoms": 0.025}], "energy_above_that_mixture_meV_per_atom": 226}, "structure": {"cell": {"a": 8.199, "b": 10.052, "c": 10.913, "alpha": 67.86, "beta": 75.38, "gamma": 79.21}, "sites": [["C", "2i", -0.0015, 0.4117, 0.3967], ["C", "2i", 0.0604, 0.5571, 0.1184], ["C", "2i", 0.0769, 0.1333, 0.1979], ["C", "2i", 0.0943, 0.0396, 0.1278], ["C", "2i", 0.1013, 0.4816, 0.8146], ["C", "2i", 0.1296, 0.5552, 0.6761], ["C", "2i", 0.1312, 0.0869, 0.3189], ["C", "2i", 0.1595, 0.4509, 0.3285], ["C", "2i", 0.1665, 0.8984, 0.1804], ["C", "2i", 0.1902, 0.5229, 0.1896], ["C", "2i", 0.2045, 0.945, 0.3727], ["C", "2i", 0.2217, 0.8507, 0.3017], ["C", "2i", 0.2641, 0.9041, 0.4975], ["C", "2i", 0.3013, 0.2032, 0.6825], ["C", "2i", 0.3196, 0.7766, 0.5894], ["C", "2i", 0.3256, 0.9617, 0.6556], ["C", "2i", 0.3478, 0.0437, 0.7266], ["C", "2i", 0.3618, 0.8117, 0.6931], ["C", "2i", 0.4149, 0.966, 0.8417], ["C", "2i", 0.4278, 0.7351, 0.8098], ["C", "2i", 0.4544, 0.8163, 0.8797], ["H", "2i", 0.0272, 0.6434, 0.4948], ["H", "2i", 0.0223, 0.244, 0.1584], ["H", "2i", 0.0538, 0.077, 0.0319], ["H", "2i", 0.0857, 0.6145, 0.0104], ["H", "2i", 0.1186, 0.1611, 0.3719], ["H", "2i", 0.1826, 0.8247, 0.1259], ["H", "2i", 0.1644, 0.2282, 0.7124], ["H", "2i", 0.2051, 0.4542, 0.8676], ["H", "2i", 0.262, 0.4279, 0.382], ["H", "2i", 0.2826, 0.7415, 0.338], ["H", "2i", 0.3154, 0.5547, 0.1376], ["H", "2i", 0.3344, 0.2524, 0.5727], ["H", "2i", 0.3654, 0.2537, 0.7273], ["H", "2i", 0.4393, 0.0229, 0.901], ["H", "2i", 0.4598, 0.6196, 0.8416], ["O", "2i", 0.266, 0.0169, 0.5388], ["O", "2i", 0.4583, 0.511, 0.6769], ["S", "2i", 0.3395, 0.5994, 0.5855], ["Cl", "2i", 0.4551, 0.2718, 0.9781]], "relaxed_in": "r²SCAN+rVV10", "before_relaxation": {"source": "a measured one from the Crystallography Open Database", "space_group": "P-1", "cell": {"a": 8.224, "b": 10.169, "c": 11.083, "alpha": 68.77, "beta": 78.05, "gamma": 81.48}, "sites": [["C", "2i", 0.0045, 0.4088, 0.3955], ["C", "2i", 0.0425, 0.5546, 0.1292], ["C", "2i", 0.0766, 0.1312, 0.2009], ["C", "2i", 0.0926, 0.0426, 0.1293], ["C", "2i", 0.1143, 0.4849, 0.8022], ["C", "2i", 0.1313, 0.559, 0.6693], ["C", "2i", 0.1326, 0.0846, 0.3199], ["C", "2i", 0.1586, 0.4486, 0.3261], ["C", "2i", 0.1634, 0.9059, 0.178], ["C", "2i", 0.1776, 0.5206, 0.1937], ["C", "2i", 0.2047, 0.9473, 0.3701], ["C", "2i", 0.2196, 0.858, 0.2972], ["C", "2i", 0.2655, 0.9048, 0.4947], ["C", "2i", 0.3058, 0.1933, 0.6897], ["C", "2i", 0.3189, 0.7801, 0.5829], ["C", "2i", 0.3289, 0.9582, 0.6554], ["C", "2i", 0.3506, 0.0362, 0.7297], ["C", "2i", 0.3627, 0.8124, 0.6883], ["C", "2i", 0.4146, 0.9585, 0.8431], ["C", "2i", 0.427, 0.7354, 0.8033], ["C", "2i", 0.4523, 0.8126, 0.8772], ["H", "2i", 0.0088, 0.6396, 0.5145], ["H", "2i", 0.0279, 0.2229, 0.169], ["H", "2i", 0.056, 0.0746, 0.0487], ["H", "2i", 0.0564, 0.6043, 0.0394], ["H", "2i", 0.1221, 0.1457, 0.3669], ["H", "2i", 0.1734, 0.8456, 0.1303], ["H", "2i", 0.1879, 0.211, 0.7143], ["H", "2i", 0.2059, 0.4618, 0.8451], ["H", "2i", 0.2501, 0.4268, 0.3691], ["H", "2i", 0.2675, 0.7659, 0.3289], ["H", "2i", 0.2824, 0.5467, 0.1469], ["H", "2i", 0.3365, 0.236, 0.5964], ["H", "2i", 0.3644, 0.2332, 0.733], ["H", "2i", 0.4327, 0.0043, 0.8976], ["H", "2i", 0.4513, 0.6379, 0.8288], ["O", "2i", 0.2696, 0.0151, 0.5384], ["O", "2i", 0.4588, 0.5218, 0.6549], ["S", "2i", 0.3316, 0.6078, 0.5737], ["Cl", "2i", 0.4619, 0.276, 0.9802]]}}, "measured": ["Measured at an unlisted temperature: a = 8.224 Å, b = 10.169 Å, c = 11.083 Å, α = 68.77°, β = 78.05° and γ = 81.48° (Choi et al., Acta Crystallographica E, 2009; COD 2222818). The relaxed volume is 4.8% smaller. In the measured cell, the relaxed fractional coordinates put every atom but H within 0.23 Å of its measured place, and every H within 0.36 Å. A measured place of H is often rough, above all where it was found with X-rays, which hardly see H and put it too near the atom that it is bonded to."], "notes_on_the_results": {"notes": ["DFT reaches this structure both by itself and after a learned potential has taken the relaxation's first steps. No distortion of lower symmetry was looked for, except any that an order of spins or orbitals brings, so the crystal may be unstable against one.", "The strongest bonds, judged by their lengths, form separate C₂₁H₁₅O₂SCl groups, and the shortest contact between those is H–H at 2.14 Å. Between atoms other than H it is C–O at 3.21 Å.", "No moments survive from a start with parallel spins.", "The band gap is direct, at Γ."]}, "run_times": {"relaxation_and_ground_state": ["The learned potential PET-MAD, first guess at the structure, which DFT may not use (80 atoms): 79 s on 4 vCPUs (AMD EPYC).", "r²SCAN+rVV10 single point, 2 runs (80 atoms, 12 k-points, spin-polarised): 12 to 14 s each on 16 vCPUs (AMD EPYC).", "r²SCAN+rVV10 relaxation, 5 runs (80 atoms): from 10 s (12 k-points, 2 steps) to 46 s (12 k-points, 17 steps) on 16 vCPUs (AMD EPYC), summing to 2.3 min.", "r²SCAN+rVV10 single point with band energies, 2 runs (80 atoms, 12 k-points): 19 s (bands at 7 k-points) and 49 s (bands at 68 k-points) on 16 vCPUs (Intel Xeon).", "Together these used 67 vCPU-minutes."]}}